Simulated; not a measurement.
{"formula": "Pd5ZnSb", "space_group": "P4/mmm", "property": "electric field gradients and quadrupole couplings", "method": {"name": "r²SCAN", "program": "our DFT code", "known_error": "In our tests on 74 crystals, 83 quadrupole couplings of various elements lay typically 10% from the measured ones, and within 25% four times in five, though small ones can be far off."}, "notes": ["The gradients are for atoms at rest. Vzz is the tensor's principal value of largest size. A coupling is the size of eQVzz/h, for the isotope's tabulated quadrupole moment Q (Stone, IAEA, INDC(NDS)-0833, 2021). A site's number counts its element's sites in the structure's order.", "Spin–orbit coupling is left out, which can move the gradients at and beside Sb. In our tests it moved some heavy elements' by next to nothing, and Bi's in Bi₂Se₃ by over half."], "caution": "Some of these results are doubtful; see the notes after them.", "values": {"sites": {"Pd1": {"Vzz_1e21_V_per_m2": -4.05, "asymmetry": 0.0, "isotope": "105Pd", "quadrupole_coupling_size_MHz": 64.6, "highest_NQR_line_MHz": 19.4}, "Pd2": {"Vzz_1e21_V_per_m2": 4.73, "asymmetry": 0.09, "isotope": "105Pd", "quadrupole_coupling_size_MHz": 75.4, "highest_NQR_line_MHz": 22.6}, "Zn": {"Vzz_1e21_V_per_m2": -0.42, "asymmetry": 0.0, "isotope": "67Zn", "quadrupole_coupling_size_MHz": 1.23, "highest_NQR_line_MHz": 0.37}, "Sb": {"Vzz_1e21_V_per_m2": -6.13, "asymmetry": 0.0, "Vzz_axis": "along c", "isotope": "121Sb", "quadrupole_coupling_size_MHz": 80.5, "highest_NQR_line_MHz": 24.2}}}, "structure": {"cell": {"a": 4.008, "c": 7.177}, "sites": [["Pd", "1a", 0, 0, 0], ["Pd", "4i", 0, 0.5, 0.2596], ["Zn", "1c", 0.5, 0.5, 0], ["Sb", "1b", 0, 0, 0.5]], "relaxed_in": "r²SCAN", "starting_structure": "a calculated one from the Open Quantum Materials Database"}, "ground_state": {"method": "r²SCAN", "program": "our DFT code", "energy_above_hull_meV_per_atom": 35, "magnetic_order": "none"}, "notes_on_the_results": {"notes": ["By Löwdin's projections, Sb's p orbital along the axis of Vzz holds 1.14 electrons, and the two across it 1.07 each on average. These counts move charge from anions to cations, so they compare only between sites with like neighbours, and to about 0.03 electron. In our tests an imbalance of under 0.2 electron followed the gradient poorly.", "The gradient at Pd1 and Pd2 is what is left of large parts that cancel. In our repeats of gradients over 0.3 × 10²¹ V/m² that passed our other checks, our DFT code's and VASP's sizes differed by over a quarter at 3 of 36 sites of Pd and 12 of 55 of Pt.", "At Pd1, Pd2 and Zn, a coarser mesh of k-points may change the gradient by up to a quarter, or by 0.04 × 10²¹ V/m² where it is small."]}, "run_times": {"this_property": ["Our DFT code, r²SCAN single point with electric field gradients (7 atoms, 3,200 k-points): 12 s on 16 vCPUs (AMD EPYC).", "Our DFT code, r²SCAN single point with electric field gradients (7 atoms, 1,536 k-points): 20 s on 4 vCPUs (AMD EPYC).", "Our DFT code, r²SCAN single point (7 atoms, 720 k-points): 14 s on 4 vCPUs (AMD EPYC).", "Together these used 5.5 vCPU-minutes."]}}